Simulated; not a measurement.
{"formula": "CaRuIrB2", "space_group": "I-4m2", "property": "optical response and colour of a metal", "method": {"name": "r²SCAN", "program": "dft", "known_error": "In our tests on 21 metals, its reflectance near 633 nm missed the measured one by 4 percentage points in the median, but by 19 to 28 in copper, TiN and AuAl₂, and in an earlier test by 38 in VN."}, "notes": ["The spectrum is that of independent particles, without local fields or spin–orbit coupling. The free electrons' damping isn't calculated, but taken as 0.1 eV. The transitions between bands are smeared by 0.1 eV, and their lifetimes, which would smooth peaks and dips, are left out.", "A reflectance is a flat surface's at normal incidence, and the colour is that of its mirror reflection in daylight. They and ε are means over polarisations. The film is free-standing and has that mean ε, and the sunlight is AM1.5G. The sphere is far smaller than the wavelength, and a value for a range is a mean over photon energy.", "The lowest plasmon is taken as the first energy at which ε₁ rises through zero with an ε₂ under 2, or under 5 if that zero is sharp. The strongest peak of energy loss can lie far higher. Over 8 eV ε₁ often grazes zero, so the plasmon can be many eV wide, and another zero could have counted. Its energy hasn't been tested against measurement."], "structure": {"cell": {"a": 3.971, "c": 9.781}, "sites": [["Ca", "2a", 0, 0, 0], ["Ru", "2c", 0, 0.5, 0.25], ["Ir", "2d", 0, 0.5, 0.75], ["B", "4e", 0, 0, 0.3171]], "relaxed_in": "r²SCAN", "starting_structure": "a calculated one from the Alexandria database"}, "values": {"unscreened_plasma_energy_of_free_electrons_eV": 3.94, "least_unscreened_plasma_energy_over_polarisations_eV": 2.69, "polarisation_of_plasmon_and_onset": "across c", "lowest_plasmon_eV": 14.56, "interband_onset_eV": 0.68, "reflectance_percent": {"450 nm": 31, "550 nm": 36, "633 nm": 35, "650 nm": 34}, "permittivity_at_633_nm": {"ε1": 7.7, "ε2": 9.1}, "interband_ε2": {"0.5 eV": 0.04, "0.75 eV": 1.6, "1 eV": 7.0, "1.25 eV": 6.3, "1.5 eV": 4.7, "2 eV": 9.2, "3 eV": 6.8, "5 eV": 7.7}, "colour_CIELAB": {"L*": 66, "a*": -3, "b*": 6, "C*": 7}, "sunlight_absorbed_by_an_opaque_piece_percent": 62, "daylight_through_a_10_nm_film_percent": 41, "width_of_hyperbolic_range_eV": 0.0, "absorption_of_a_small_sphere_in_water_um2_per_um3": {"400 to 700 nm": 13, "700 to 1350 nm": 6.7}, "mean_interband_ε2_from_800_to_2500_nm": 4.2}, "ground_state": {"method": "r²SCAN", "program": "dft", "energy_above_hull_meV_per_atom": 38, "magnetic_order": "none"}, "notes_on_the_results": {"notes": ["The free electrons' plasma energy is 3.94 eV (4.4 across c and 2.7 along c). The plasmon is given for light polarised across c, where the crystal conducts best. That polarisation's ε₁ first rises through zero at 0.99 eV, but with an ε₂ of 12 that is too damped to count as a plasmon. The lowest zero that is sharp, or has little loss, is the plasmon at 14.56 eV. By axis, the lowest plasmons are: none under 8 eV (a zero at 0.99 eV is too damped) across c and 0.87 eV along c.", "Up to 8 eV, the mean ε₂ of the transitions between bands has local peaks of 7.6 at 1.1 eV, 10 at 2.3 eV and 10 at 5.4 eV. For light polarised across c, the ε₂ of the transitions between bands first reaches 1 at 0.68 eV. A clear window, in which it stays under 1 just above the plasmon, is looked for only where the plasmon lies under 5 eV.", "At 633 nm, by axis, ε is 7.3 + 12i across c and 8.4 + 3.3i along c. Depending on the polarisation, it reflects 40% across c and 26% along c, a contrast of 14 points.", "Between 0.5 and 5 eV, a small sphere of it in water absorbs with its most prominent peak at 0.76 eV, where its cross-section for each volume is 19 μm² per μm³ and ε is −3.1 + 1.6i for the polarisation that absorbs most. By 5 eV that cross-section has risen further, to 32. The sphere's plasmon needs ε₁ near −3.5 and a small ε₂.", "From 5.85 eV to 8 eV, the highest that is looked at, ε₁ is negative for one polarisation and positive for another, and that is the widest of several such stretches. But to count as hyperbolic it has to be larger in size than ε₂ in both, and no such range is 0.05 eV wide. Within that stretch it comes nearest at 6.44 eV, where ε is −2.3 + 7.6i across c and 2.6 + 4.7i along c."]}, "run_times": {"this_property": ["r²SCAN single point with independent-particle optics (5 atoms, 864 k-points, 64 bands, k·p interpolation between the k-points): 55 s on 4 vCPUs (AMD EPYC)."]}}